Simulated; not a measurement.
{"formula": "BaGe", "space_group": "I4_1/amd", "property": "optical response and colour of a metal", "method": {"name": "r²SCAN", "program": "dft", "known_error": "In our tests on 21 metals, its reflectance near 633 nm missed the measured one by 4 percentage points in the median, but by 19 to 28 in copper, TiN and AuAl₂, and in an earlier test by 38 in VN."}, "notes": ["The spectrum is that of independent particles, without local fields or spin–orbit coupling. The free electrons' damping isn't calculated, but taken as 0.1 eV. The transitions between bands are smeared by 0.1 eV, and their lifetimes, which would smooth peaks and dips, are left out.", "A reflectance is a flat surface's at normal incidence, and the colour is that of its mirror reflection in daylight. They and ε are means over polarisations. The film is free-standing and has that mean ε, and the sunlight is AM1.5G. The sphere is far smaller than the wavelength, and a value for a range is a mean over photon energy. The dip is the lowest clear local minimum from 390 to 750 nm, and its place is only rough.", "The lowest plasmon is taken as the first energy at which ε₁ rises through zero with an ε₂ under 2, or under 5 if that zero is sharp. The strongest peak of energy loss can lie far higher. Over 8 eV ε₁ often grazes zero, so the plasmon can be many eV wide, and another zero could have counted. Its energy hasn't been tested against measurement."], "values": {"unscreened_plasma_energy_of_free_electrons_eV": 2.44, "least_unscreened_plasma_energy_over_polarisations_eV": 0.58, "polarisation_of_plasmon_and_onset": "across c", "lowest_plasmon_eV": 9.92, "interband_onset_eV": null, "reflectance_percent": {"450 nm": 47, "550 nm": 39, "633 nm": 42, "650 nm": 43}, "permittivity_at_633_nm": {"ε1": 8.1, "ε2": 13}, "dip_in_reflectance": {"wavelength_nm": 540, "reflectance_percent": 38}, "interband_ε2": {"0.5 eV": 14, "0.75 eV": 15, "1 eV": 7.8, "1.25 eV": 5.8, "1.5 eV": 8.3, "2 eV": 13, "3 eV": 13, "5 eV": 5.4}, "colour_CIELAB": {"L*": 70, "a*": 6, "b*": -7, "C*": 9}, "sunlight_absorbed_by_an_opaque_piece_percent": 58, "daylight_through_a_10_nm_film_percent": 34, "width_of_hyperbolic_range_eV": 0.12, "absorption_of_a_small_sphere_in_water_um2_per_um3": {"400 to 700 nm": 14, "700 to 1350 nm": 5.9}, "mean_interband_ε2_from_800_to_2500_nm": 10}, "structure": {"origin_choice": 2, "cell": {"a": 4.703, "c": 24.327}, "sites": [["Ba", "8e", 0, 0.25, 0.0683], ["Ge", "8e", 0, 0.25, 0.2192]], "relaxed_in": "r²SCAN", "starting_structure": "a calculated one from the Alexandria database"}, "ground_state": {"method": "r²SCAN", "program": "dft", "energy_above_hull_meV_per_atom": 52, "magnetic_order": "none"}, "notes_on_the_results": {"notes": ["The free electrons' plasma energy is 2.44 eV (3.0 across c and 0.6 along c). The plasmon is given for light polarised across c, where the crystal conducts best. That polarisation's ε₁ first rises through zero at 1.09 eV, but with an ε₂ of 7.7 that is too damped to count as a plasmon. The lowest zero that is sharp, or has little loss, is the plasmon at 9.92 eV.", "Up to 8 eV, the mean ε₂ of the transitions between bands has a local peak of 19 at 2.8 eV. For light polarised across c, the ε₂ of the transitions between bands is already over 1 at 0.3 eV, the lowest energy that is looked at, so no onset is given. A clear window, in which it stays under 1 just above the plasmon, is looked for only where the plasmon lies under 5 eV.", "Between 0.5 and 5 eV, a small sphere of it in water absorbs with its most prominent peak at 1.08 eV, where its cross-section for each volume is 9.1 μm² per μm³ and ε is −0.37 + 7.8i for the polarisation that absorbs most. By 5 eV that cross-section has risen further, to 92. The sphere's plasmon needs ε₁ near −3.5 and a small ε₂.", "From 0.3 eV, the lowest energy that is looked at, to 0.42 eV the crystal is hyperbolic: ε₁ is negative for one polarisation and positive for another, and in both larger in size than ε₂. The loss matters least at 0.32 eV, where ε is −64 + 48i across c and 14 + 4.2i along c. Its upper end is set by the negative ε₁, and just beyond it ε is −26 + 27i across c.", "The remaining notes are on the crystal's structure and ground state.", "The crystal lies 52 meV per atom above another structure of this formula, a measured one (COD 2311050) in space group Cmcm."]}, "run_times": {"this_property": ["r²SCAN single point with independent-particle optics (8 atoms, 243 k-points, 141 bands, k·p interpolation between the k-points): 2.1 min on 4 vCPUs (Intel Xeon)."]}}